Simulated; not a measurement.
{"formula": "K2CuF8", "space_group": "C2/m", "property": "magnetic ground state among collinear orders", "method": {"name": "r²SCAN", "program": "dft", "known_error": "On insulators without a U in our tests, it told rightly whether a magnet has a net moment or is an antiferromagnet in 124 of 135, missed measured ordered moments by 0.4 μB on average, and gave an order to 9 of 22 that really have none. Its competing phases and elements may have used any of our builds. Put on one zero, their energies agreed within 0.13 meV per atom in nine of ten, but about one magnetic run in fifty ended in another state."}, "notes": ["The moments are spins alone, and a site's is that within a sphere whose radius is about 0.4 of its atom's shortest bond.", "A label such as F1 counts that element's sites, in the structure's order."], "caution": "Some of these results are doubtful; see the notes after them.", "values": {"magnetic_order": "ferromagnetic", "kind_of_order_is_decided_in_this_method": false, "net_moment_μB_per_formula_unit": 1.0, "magnetisation_T": 0.069, "site_moments_μB": {"Cu": 0.52, "F1": 0.21}, "list_of_orders": [{"order": "spins opposed in all of the Cu–Cu pairs at 5.39 Å, half at 5.70 Å and all at 6.97 Å", "energy_meV_per_magnetic_atom": -0.3}, {"order": "spins opposed in all of the Cu–Cu pairs at 5.39 Å, half at 5.70 Å and none at 6.97 Å", "energy_meV_per_magnetic_atom": -0.2}, {"order": "spins opposed in none of the Cu–Cu pairs at 5.39 Å, all at 5.70 Å and all at 6.97 Å", "energy_meV_per_magnetic_atom": 0.0}, {"order": "parallel spins", "energy_meV_per_magnetic_atom": 0}]}, "structure": {"cell": {"a": 10.052, "b": 5.389, "c": 6.974, "beta": 116.49}, "sites": [["K", "4i", 0.2475, 0, 0.7241], ["Cu", "2a", 0, 0, 0], ["F", "4i", 0.1562, 0, 0.293], ["F", "4i", 0.4827, 0, 0.39], ["F", "8j", 0.0956, 0.231, 0.9304]], "relaxed_in": "r²SCAN", "starting_structure": "a calculated one from the Alexandria database"}, "ground_state": {"method": "r²SCAN", "program": "dft", "energy_above_hull_meV_per_atom": 46}, "notes_on_the_results": {"notes": ["By their coarse meshes of k-points, the list's energies can be several meV off.", "The lowest orders that were compared lie within 1 meV per magnetic atom of each other, so in this method the crystal would order only below about 10 K, if at all, unless other pairs of spins couple more strongly.", "The magnetic order is undecided, since the lowest states are too close to rank with confidence. One of them has opposed spins and no net moment, and the values are for another.", "No state is clearly lower than this one, of those found from seven collinear starts. The list's distances and energies, per Cu, are from rougher runs with fewer k-points, on the structure relaxed from parallel spins. With the full k-points, and relaxed only where that promised a gain, the best other state lies 0.3 meV per Cu lower. That is so slight that parallel spins are shown by convention. The gap depends on the order: in r²SCAN and on the same k-points, another state, with opposed spins and no net moment, has a gap that is 0.12 eV wider. The list leaves out further states, from +0.1 up.", "Without a U, the gap in r²SCAN of a compound with moments on an open d shell can be several times too narrow."]}}